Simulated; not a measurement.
{"material": "amorphous Si₀.₆La₀.₄O₁.₈ on monolayer WSe₂", "family": "amorphous insulators on monolayer channels", "design": {"channel": "WSe2", "host": "Si", "guest": "La", "share": 0.4, "nitrogen": 0}, "what": "one cell of amorphous Si₀.₆La₀.₄O₁.₈", "formula": "La16O72Si24", "method": "Quenched from the melt with the learned potential PET-MAD, which also gave the vibrations, and relaxed with its cell in r²SCAN (our DFT code). The gap with vibrations is from one snapshot, so its difference from the gap at rest is noisy. A gap is at Γ. It passes over one filled level for every 20 anions, and up to as many empty ones that are spread over fewer than ten atoms. The optical permittivity is from r²SCAN in VASP.", "check_against_measurements": {"summary": "This method failed its check, against 20 barriers for holes by photoemission on MoS₂ and WS₂ of one or more layers. A change of insulator was 1.31 eV off (root mean square), where 0.5 was allowed and predicting no change gives 1.28. The values were 1.0 eV off, and the worst, one each of TiO₂ and ZnO, 2.5 eV. Three changes of channel on silica were 0.95 eV off, against 0.57. Six conduction edges by internal photoemission were from 0.4 eV too low to 1.4 eV too high. These figures are from before hydrogen was tethered to the anions in the melt. The channel's gap, which the barrier for electrons subtracts, is unchecked, as are the density, the permittivity and the bonds.", "properties": {}}, "caveats": ["By our own rule, a cell is partly crystallised if its cations' strongest Bragg peak is over half a perfect crystal's. Glassy ones have 0.15 to 0.4 of it, and some lie between.", "The hybrid's gaps of these glasses can miss those of real films by about 2 eV either way. Silica's is 9.9 eV against a measured 8.9 (Afanas'ev and Stesmans, 2000)."], "quench_ps": 13.8, "partly_crystallised": false, "density_g_cm3": 4.151, "optical_permittivity_zz": 3.018, "gap_ev": {"r2scan": 5.129, "hse06": 6.299, "dielectric_dependent_pbe0": 7.837, "dielectric_dependent_pbe0_with_vibrations": 7.383}, "cations": {"La": {"anions_around": 7.438, "median_bond_angstrom": 2.514}, "Si": {"anions_around": 4.0, "median_bond_angstrom": 1.627}}, "largest_force_left_ev_angstrom": 0.055, "structure_from_learned_potential": {"lattice_angstrom": [[11.735, 0.0, 0.0], [0.0, 11.735, 0.0], [0.0, 0.0, 11.735]], "sites_fractional": [["Si", 0.2982, 0.7362, 0.0457], ["La", 0.1578, 0.2649, 0.6542], ["O", 0.6288, 0.4552, 0.7047], ["Si", 0.5518, 0.5464, 0.3337], ["O", 0.166, 0.5366, 0.3013], ["O", 0.5304, 0.0976, 0.0529], ["Si", 0.4538, 0.1567, 0.9571], ["Si", 0.7245, 0.7277, 0.0521], ["Si", 0.8503, 0.2069, 0.5862], ["O", 0.8134, 0.0715, 0.9221], ["Si", 0.3019, 0.2704, 0.4187], ["O", 0.99, 0.5298, 0.8672], ["O", 0.474, 0.9264, 0.2982], ["O", 0.3761, 0.7838, 0.1497], ["O", 0.3079, 0.7574, 0.7509], ["O", 0.7125, 0.001, 0.7326], ["O", 0.191, 0.4172, 0.7838], ["O", 0.2286, 0.6244, 0.0772], ["O", 0.7784, 0.801, 0.9495], ["Si", 0.7161, 0.4975, 0.1195], ["O", 0.5953, 0.4407, 0.4101], ["O", 0.1174, 0.1054, 0.8058], ["O", 0.62, 0.6836, 0.6335], ["Si", 0.0372, 0.5308, 0.3515], ["O", 0.2745, 0.9735, 0.2342], ["Si", 0.9046, 0.6889, 0.4986], ["O", 0.1101, 0.9986, 0.6113], ["O", 0.7282, 0.8108, 0.1611], ["O", 0.7892, 0.3271, 0.577], ["O", 0.5631, 0.1373, 0.6378], ["O", 0.2165, 0.1734, 0.4726], ["Si", 0.4986, 0.6254, 0.9513], ["Si", 0.5228, 0.6738, 0.5328], ["La", 0.1319, 0.206, 0.0038], ["O", 0.5955, 0.6797, 0.0312], ["O", 0.1161, 0.631, 0.7239], ["Si", 0.1816, 0.7541, 0.7019], ["Si", 0.8632, 0.2911, 0.1029], ["O", 0.1068, 0.8528, 0.7735], ["La", 0.2694, 0.6183, 0.4561], ["La", 0.8287, 0.4007, 0.7854], ["Si", 0.6448, 0.5871, 0.7329], ["O", 0.2947, 0.7939, 0.3597], ["O", 0.8226, 0.582, 0.5153], ["O", 0.0171, 0.73, 0.9993], ["O", 0.0764, 0.8676, 0.1697], ["La", 0.668, 0.8767, 0.345], ["O", 0.0183, 0.9517, 0.9732], ["O", 0.484, 0.3385, 0.1399], ["Si", 0.5238, 0.3818, 0.017], ["La", 0.4587, 0.1395, 0.2266], ["O", 0.9887, 0.2944, 0.1566], ["O", 0.8402, 0.0093, 0.2963], ["O", 0.5079, 0.2847, 0.9214], ["La", 0.0338, 0.5362, 0.0716], ["La", 0.8014, 0.4293, 0.3978], ["O", 0.8722, 0.3206, 0.9701], ["La", 0.9187, 0.734, 0.8155], ["Si", 0.0749, 0.9898, 0.7447], ["O", 0.0022, 0.4197, 0.6818], ["La", 0.2688, 0.9514, 0.496], ["O", 0.7994, 0.1701, 0.1434], ["O", 0.3662, 0.2306, 0.6824], ["O", 0.0293, 0.6357, 0.4468], ["O", 0.7713, 0.0974, 0.5425], ["O", 0.651, 0.4387, 0.0114], ["O", 0.2901, 0.3823, 0.5013], ["O", 0.6229, 0.9331, 0.5377], ["O", 0.9333, 0.7663, 0.6113], ["O", 0.0136, 0.407, 0.4099], ["Si", 0.0826, 0.4975, 0.766], ["La", 0.9425, 0.9493, 0.4976], ["O", 0.2189, 0.8394, 0.9993], ["O", 0.8471, 0.1855, 0.729], ["O", 0.8525, 0.7891, 0.4144], ["O", 0.2598, 0.2835, 0.2866], ["O", 0.4469, 0.5609, 0.5523], ["Si", 0.0838, 0.8459, 0.0293], ["O", 0.4499, 0.5013, 0.991], ["La", 0.4727, 0.8357, 0.7383], ["La", 0.8485, 0.9671, 0.0759], ["O", 0.7895, 0.3928, 0.1708], ["La", 0.4957, 0.3627, 0.5718], ["O", 0.6396, 0.5465, 0.2236], ["La", 0.0493, 0.2214, 0.3383], ["O", 0.6424, 0.1008, 0.2978], ["O", 0.165, 0.3893, 0.0476], ["O", 0.4406, 0.7815, 0.5487], ["O", 0.9316, 0.9788, 0.7431], ["Si", 0.4369, 0.1169, 0.7032], ["O", 0.4191, 0.5525, 0.3061], ["O", 0.3954, 0.7148, 0.9485], ["Si", 0.7744, 0.1321, 0.2809], ["O", 0.9766, 0.1817, 0.5414], ["O", 0.1879, 0.7781, 0.5671], ["O", 0.0958, 0.0933, 0.1742], ["O", 0.8356, 0.2301, 0.3536], ["Si", 0.1329, 0.9769, 0.2352], ["O", 0.7689, 0.6013, 0.7882], ["O", 0.3261, 0.1735, 0.0068], ["La", 0.3052, 0.4497, 0.1674], ["O", 0.583, 0.6687, 0.4048], ["O", 0.4337, 0.229, 0.419], ["Si", 0.826, 0.0603, 0.7906], ["O", 0.942, 0.5487, 0.2555], ["O", 0.7926, 0.6027, 0.0692], ["O", 0.3856, 0.999, 0.6536], ["Si", 0.6608, 0.0406, 0.6083], ["O", 0.095, 0.9802, 0.3682], ["O", 0.4609, 0.0839, 0.8367], ["Si", 0.3596, 0.8615, 0.2603], ["O", 0.5437, 0.6309, 0.8213]]}, "structure_after_r2scan": {"lattice_angstrom": [[12.0, -0.069, 0.332], [-0.069, 11.283, 0.058], [0.332, 0.058, 11.971]], "sites_fractional": [["Si", 0.2987, 0.7389, 0.0377], ["La", 0.1477, 0.2546, 0.6453], ["O", 0.6241, 0.4506, 0.7061], ["Si", 0.5571, 0.5371, 0.3347], ["O", 0.1744, 0.5583, 0.3084], ["O", 0.4878, 0.0835, 0.0534], ["Si", 0.4415, 0.1576, 0.9521], ["Si", 0.7259, 0.7365, 0.0512], ["Si", 0.8515, 0.2061, 0.5833], ["O", 0.8025, 0.0693, 0.9211], ["Si", 0.3001, 0.27, 0.4255], ["O", 0.9676, 0.5309, 0.8735], ["O", 0.491, 0.9059, 0.2824], ["O", 0.3584, 0.7724, 0.1517], ["O", 0.3056, 0.7452, 0.7636], ["O", 0.7125, 0.9965, 0.7321], ["O", 0.1491, 0.387, 0.8386], ["O", 0.226, 0.6196, 0.0567], ["O", 0.7831, 0.8091, 0.9471], ["Si", 0.7276, 0.4951, 0.1199], ["O", 0.6011, 0.4296, 0.4099], ["O", 0.1136, 0.1044, 0.79], ["O", 0.6118, 0.6821, 0.6299], ["Si", 0.0425, 0.5542, 0.3471], ["O", 0.2972, 0.9759, 0.2494], ["Si", 0.9005, 0.6973, 0.5046], ["O", 0.1003, 0.9913, 0.6056], ["O", 0.732, 0.8189, 0.159], ["O", 0.7927, 0.3303, 0.574], ["O", 0.5623, 0.1331, 0.641], ["O", 0.2234, 0.1625, 0.4815], ["Si", 0.5081, 0.6329, 0.9558], ["Si", 0.5206, 0.6712, 0.5329], ["La", 0.1288, 0.2042, 0.9796], ["O", 0.5999, 0.6853, 0.0348], ["O", 0.1212, 0.6153, 0.7419], ["Si", 0.1861, 0.7426, 0.7141], ["Si", 0.8413, 0.2721, 0.0783], ["O", 0.1067, 0.8481, 0.7759], ["La", 0.2747, 0.6066, 0.4664], ["La", 0.8182, 0.3983, 0.7779], ["Si", 0.6435, 0.5881, 0.7283], ["O", 0.308, 0.7869, 0.3679], ["O", 0.8207, 0.5842, 0.5215], ["O", 0.0151, 0.7604, 0.003], ["O", 0.1076, 0.8774, 0.1668], ["La", 0.6743, 0.8755, 0.3495], ["O", 0.0469, 0.9895, 0.9869], ["O", 0.4744, 0.3325, 0.1427], ["Si", 0.527, 0.3786, 0.0246], ["La", 0.475, 0.1338, 0.2344], ["O", 0.955, 0.2073, 0.1079], ["O", 0.8377, 0.0138, 0.2779], ["O", 0.5206, 0.2806, 0.9282], ["La", 0.0276, 0.5553, 0.0702], ["La", 0.8057, 0.4374, 0.3967], ["O", 0.8416, 0.312, 0.9509], ["La", 0.915, 0.735, 0.811], ["Si", 0.0684, 0.9833, 0.7381], ["O", 0.0083, 0.4144, 0.688], ["La", 0.2705, 0.9468, 0.4987], ["O", 0.7488, 0.1778, 0.1421], ["O", 0.3666, 0.2333, 0.6852], ["O", 0.0239, 0.6528, 0.4467], ["O", 0.7715, 0.0956, 0.5412], ["O", 0.6536, 0.432, 0.0282], ["O", 0.2807, 0.3823, 0.5109], ["O", 0.6216, 0.9249, 0.5453], ["O", 0.9298, 0.7749, 0.6132], ["O", 0.0099, 0.4212, 0.3942], ["Si", 0.0691, 0.484, 0.7873], ["La", 0.951, 0.9633, 0.4814], ["O", 0.2293, 0.8468, 0.9864], ["O", 0.8481, 0.181, 0.723], ["O", 0.8484, 0.7986, 0.4221], ["O", 0.2594, 0.2959, 0.3009], ["O", 0.4479, 0.5513, 0.5527], ["Si", 0.0996, 0.8679, 0.0289], ["O", 0.4589, 0.5032, 0.9963], ["La", 0.4667, 0.8327, 0.7397], ["La", 0.8614, 0.9755, 0.0721], ["O", 0.8214, 0.3989, 0.1526], ["La", 0.5008, 0.3529, 0.5721], ["O", 0.6551, 0.5387, 0.2301], ["La", 0.0549, 0.2522, 0.2835], ["O", 0.6432, 0.0987, 0.3232], ["O", 0.122, 0.3808, 0.1245], ["O", 0.4373, 0.7791, 0.5511], ["O", 0.9296, 0.9698, 0.7584], ["Si", 0.433, 0.1147, 0.7053], ["O", 0.4292, 0.5395, 0.3058], ["O", 0.4081, 0.7257, 0.9511], ["Si", 0.7673, 0.1375, 0.2772], ["O", 0.9746, 0.1819, 0.5325], ["O", 0.1964, 0.764, 0.5811], ["O", 0.1475, 0.1107, 0.1685], ["O", 0.8381, 0.2384, 0.336], ["Si", 0.1607, 0.9884, 0.2335], ["O", 0.7658, 0.6062, 0.7735], ["O", 0.3152, 0.2001, 0.9736], ["La", 0.2994, 0.4546, 0.1722], ["O", 0.5837, 0.6638, 0.4057], ["O", 0.4295, 0.2298, 0.4191], ["Si", 0.8205, 0.0547, 0.7918], ["O", 0.9563, 0.5782, 0.2509], ["O", 0.7952, 0.6096, 0.0659], ["O", 0.378, 0.9968, 0.6552], ["Si", 0.6621, 0.0353, 0.6114], ["O", 0.1043, 0.9891, 0.3593], ["O", 0.4564, 0.0792, 0.8347], ["Si", 0.3702, 0.851, 0.2614], ["O", 0.5537, 0.6375, 0.8265]]}, "run_times": ["r²SCAN and HSE06 on the channel in our DFT code, 2 runs (3 to 12 atoms): 24 to 45 s each on 16 vCPUs (AMD EPYC, Intel Xeon).", "melt, quench and vibrations of the glass with PET-MAD, 6 runs (112 atoms): 1,949 to 2,708 s each on 4 vCPUs (AMD EPYC).", "r²SCAN relaxation of the glass in our DFT code, 6 runs (112 atoms): 209 to 543 s each on 16 vCPUs (AMD EPYC).", "levels of the glass in our DFT code, once with HSE06 and twice with dielectric-dependent PBE0, 6 runs (112 atoms): 307 to 638 s each on 16 vCPUs (AMD EPYC).", "melt and quench of the film with PET-MAD, 16 runs (138 atoms): 1,611 to 3,012 s each on 4 vCPUs (AMD EPYC).", "relaxation of the sheet on the film with PET-MAD and D3, 16 runs (174 atoms): 402 to 832 s each on 4 vCPUs (AMD EPYC).", "r²SCAN+rVV10 relaxation of the stack in our DFT code, 16 runs (174 atoms): 75 to 143 s each on 16 vCPUs (AMD EPYC, Intel Xeon)."]}